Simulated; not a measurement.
{"formula": "Ag3VSe3S", "space_group": "R3m", "property": "point defect", "of": {"defect": "Ag vacancy"}, "method": {"name": "r²SCAN+rVV10 supercell at one k-point, searched from several starting structures in PBEsol, corrected for its size, and set against HSE06's band edges", "program": "VASP 6.6.1, with our DFT code for the band edges and the permittivity, and pydefect 0.10.1 for the correction"}, "notes": ["Charges from +1 to −1 were calculated, in a supercell of 48 atoms whose images lie 10.3 Å apart. There, at one mean-value k-point, away from Γ, VASP relaxed six defect structures with PBEsol, and then, with r²SCAN+rVV10, the best at each charge that the defect held. A relaxation stops, often at its first step in the second functional, once it is predicted to gain under 4 meV more in the first or 8 meV in the second, and that gain is counted. One that runs out of steps may have up to 50 meV left. The size correction (after Kumagai and Oba) uses a static permittivity of 6.5 to 6.9 by axis.", "The remaining notes are on the crystal's structure and ground state.", "r²SCAN+rVV10 puts Cu's and Ag's filled d levels too high, so such a compound's gap is typically 0.6 to 1.1 eV too narrow, and can close."], "caution": "Some of these results are doubtful; see the notes after them.", "values": {"host_band_gap_eV": 1.55, "stable_charges": [0, -1], "transition_levels": [{"charges": "0/-1", "above_valence_band_eV": 0.2, "below_conduction_band_eV": 1.35, "kind": "probably a shallow acceptor"}], "formation_energy_with_fermi_level_at_valence_band_top_eV": {"0": 0.55, "-1": 0.75}, "formation_energy_with_fermi_level_in_mid_gap_eV": -0.03, "growth_for_these_energies": {"favours_the_defect": "most", "chemical_potentials_from_elements_at_0_K_eV": {"Ag": -0.16}, "in_equilibrium_with": ["the phases into which the crystal would decompose, in its place", "solid AgSe₂ (structure by analogy)", "solid Ag₂Se from the Materials Project"]}, "unpaired_electrons": {"0": 1, "-1": 0}}, "structure": {"cell": {"a": 8.378, "c": 10.852}, "sites": [["Ag", "9b", 0.1674, 0.8326, 0], ["V", "3a", 0, 0, 0.1655], ["Se", "9b", 0.1562, 0.8438, 0.2374], ["S", "3a", 0, 0, 0.9614]], "relaxed_in": "r²SCAN+rVV10", "starting_structure": "a calculated one from the Open Quantum Materials Database"}, "ground_state": {"method": "r²SCAN+rVV10", "program": "our DFT code", "energy_above_hull_meV_per_atom": 92, "magnetic_order": "none"}, "notes_on_the_results": {"notes": ["Aligned by the mean electrostatic potential, HSE06's valence-band top lies 0.30 eV below r²SCAN+rVV10's, and its conduction-band bottom 0.49 eV above r²SCAN+rVV10's, whose gap is 0.75 eV with the supercell's settings. Unless it is said below, a deep level stays put while those edges move, so its depth changes by that edge's shift.", "At a charge of 0 the hole has a wide orbital made of the band's own states, so that hole's energy is counted from the valence-band top, and moves with it from r²SCAN to HSE06.", "At a charge of −1, its nearest S (at first 2.46 Å away) moves about 0.2 Å inwards, and its 3 nearest Se (at first 2.57 Å away) move about 0.25 Å inwards. At a charge of 0, with one unpaired electron, its nearest S (at first 2.46 Å away) moves about 0.25 Å inwards, and its 3 nearest Se (at first 2.57 Å away) move about 0.3 Å inwards.", "These energies put the crystal 92 meV per atom above its competing phases of other formulas, so it is taken as level with them, which narrows the chemical potentials' range or fixes them.", "The following capture's numbers are only for information, and aren't settled, since a carrier has a wide orbital, which so small a cell confines. At a charge of 0 the defect can capture an electron from the conduction-band bottom, which frees 1.35 eV. The atoms then move, by 2.4 amu^½ Å in mass-weighted distance, and give 0.01 eV to phonons, so the emission peaks at 1.34 eV. They relax too little within the cell for the phonons' energy to be told from noise, but by a classical estimate the band is 0.06 eV wide at half its height at 300 K. The two states' parabolas cross 33.9 eV up, which is the classical barrier to capture without light. Any error in HSE06's gap passes into these energies.", "With the Fermi level at the valence-band top, the formation energy is 0.73 eV at a charge of +1. By these runs that charge is never stable, and in a larger cell the defect may not keep it.", "With the Fermi level less than 0.80 eV below the conduction-band bottom its energy is below zero, so it would form until it had pushed the Fermi level back. No growth is in equilibrium with so unstable a crystal. Its own atoms' chemical potentials are on average 0.09 eV higher than those that are used, and one element's may be many times that, which would shift the formation energies, but not the levels.", "The level (0/−1) is probably shallow, since nearly all of its depth is the correction for the cell's size."], "on_the_method": {"known_error": "This sort of defect wasn't checked systematically, but donors' levels deeper than 0.1 eV were 0.4 eV from measured ones on average, and anion vacancies' 0.6 eV; formation energies were 0.5 eV off for Schottky and Frenkel pairs, nearly all in halides, and a like calculation of neutral oxygen vacancies was 0.8 eV off."}}, "run_times": {"this_property": ["Our DFT code, r²SCAN single point, 2 runs (8 atoms): 10 s (54 k-points) and 15 s (196 k-points) on 4 vCPUs (AMD EPYC).", "Our DFT code, r²SCAN single point with band energies, 3 runs (8 atoms, 108 k-points): from 9 s (bands at 8 k-points) to 44 s (bands at 26 k-points) on 4 vCPUs, summing to 85 s.", "Our DFT code, HSE06 single point with band energies (8 atoms, 80 k-points, bands at 3 k-points): 2.4 min on 16 vCPUs (Intel Xeon).", "Our DFT code, r²SCAN single point with band energies (8 atoms, 108 k-points, bands at 4 k-points): 11 s on 4 vCPUs (Intel Xeon).", "Our DFT code, r²SCAN DFPT Γ-point phonons, permittivity and Born charges with their ground state (8 atoms, 108 k-points, further k-points of its own for the field's response): 53 s on 16 vCPUs (Intel Xeon).", "pydefect, finite-size charge corrections, 9 runs: 2 s each on 4 vCPUs (AMD EPYC), summing to 18 s.", "Its runs, timed or not, include those on the perfect crystal, and any on an element, but not those behind its hull of competing phases."]}}